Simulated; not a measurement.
{"title": "The residual resistivity of Ta (bcc) with Ag on sites of Ta, 12.0 for each 100 of all its sites", "composition, at.%": {"Ta": 88.0, "Ag": 12.0}, "the perfect crystal": "Ta (bcc), Im-3m (229)", "series": ["The residual resistivity of Ta (bcc) with Ag on sites of Ta", "The residual resistivity of Ta (bcc) with defects, about 12 for each 100 of all the crystal's sites", "The residual resistivity of metals with Ag on sites of the host, about 12 for each 100 of all the crystal's sites"], "method": "The Kubo–Greenwood formula, summed by our own script on the levels and velocities of plane-wave PAW DFT in VASP 6.6.1, in r²SCAN, PBEsol and LDA, all on structures that PBEsol relaxed at 400 eV on 2×2×2 k-points. Each method has one self-consistent run on each cell, on 8 other inequivalent k-points, at 400 eV, with a Gaussian smearing of 0.1 eV and the PBE PAW datasets Ag and Ta. The runs have no spin, and no moments were tried. A periodic cell conducts perfectly by itself, so each one's conductivity, as a mean over directions, was summed with an added scattering rate η of 0.1 to 0.5 eV (a Lorentzian's half width), and fitted to 1/(ρ + aη) + cη. The result is the cells' mean ρ, and the extrapolation is our own. The atoms are at rest, so it leaves out phonons, as well as grain boundaries, surfaces, spin–orbit coupling and localisation beyond the cell.", "structures found by": "Three supercells of different shapes each had 200 Ta sites. In each, 24 random Ta atoms were replaced by Ag. Each cell was shaken and relaxed on the learned potential PET-MAD, and PBEsol then relaxed its atoms and its cell. The disorder is frozen in, and wasn't annealed. We didn't calculate whether the crystal would hold so much, or would hold it in this form, so a real film may instead have other defects, clusters or a second phase.", "our tests": "We compared about 680 of our results with about 3 defects for each 100 sites, in PBEsol, with the dilute limit by another method and program, which they needn't match exactly. In hosts with ample carriers, about 530 defects with no spin gave a median of 0.99 times that limit, with four fifths between 0.78 and 1.22 times, and all between 0.3 and 2.5. Another 70 weak scatterers, whose limit is under 5 µΩ·cm, gave 0.8 to 2.3 times, and 34 that were run with spin 0.2 to 1.9. In semimetals and other hosts with few carriers, 46 gave 0.1 to 3.3 times. That leaves out the cases that we call unresolved and ten whose guests lay in another place, and no larger amount was compared. The functionals share these errors, so their spread is no bound on them.", "lab check": "This method narrowly passed its lab check on crystals. r²SCAN (or PBEsol, for three with moments) was off by a factor of 1.32 on average, where our limit for passing is 1.35, against the measured residual resistivities of 21 crystals with 2 to 26% of vacancies or solutes. It gave 0.6 to 1.3 times the measured value, but 3.5 times for one nitride whose perfect crystal is unstable. It put in the right order all ten pairs that differ only in amount, and whose measured values differ by over 20%. None had interstitials or exchanged atoms, and none was of NiAl, TiN, Ru, Mo, Rh or Ir.", "results": {"r²SCAN": {"the residual resistivity, in µΩ·cm": 60.4, "the same from each cell alone, µΩ·cm": [62.4, 60.7, 58.1], "the same from η of 0.2 to 0.6 eV, µΩ·cm": 61.2, "the same for the perfect crystal, which should give zero, µΩ·cm": 0.0, "states at the Fermi level, per eV and atom": 0.93, "the perfect crystal's states there": 1.2}, "PBEsol": {"the residual resistivity, in µΩ·cm": 57.9, "the same from each cell alone, µΩ·cm": [59.7, 57.8, 56.0], "the same from η of 0.2 to 0.6 eV, µΩ·cm": 58.5, "the same for the perfect crystal, which should give zero, µΩ·cm": 0.0, "states at the Fermi level, per eV and atom": 0.98, "the perfect crystal's states there": 1.3}, "LDA": {"the residual resistivity, in µΩ·cm": 56.1, "the same from each cell alone, µΩ·cm": [57.8, 56.1, 54.5], "the same from η of 0.2 to 0.6 eV, µΩ·cm": 56.8, "the same for the perfect crystal, which should give zero, µΩ·cm": 0.0, "states at the Fermi level, per eV and atom": 0.98, "the perfect crystal's states there": 1.3}}, "the methods' range, as % of their mean": 7, "the resistivity over the number of defects for each 100 of all the sites, µΩ·cm": {"r²SCAN": 5.0, "PBEsol": 4.8, "LDA": 4.7}, "each element's rough share of the states at the Fermi level within the atoms' spheres, in r²SCAN, %": {"Ta": 96, "Ag": 4}, "the relaxed cells, in PBEsol": {"density, g/cm³": 16.4, "the perfect crystal's density, g/cm³": 17.1, "swelling over the perfect crystal with as many sites, % by volume (unsure by 0.5 points or more)": -0.7, "the largest principal strain of any cell against the perfect crystal, at equal volumes, % (unsure by up to 2 points)": 0.7, "rms move of the atoms from their sites, Å": 0.06, "shortest and typical distance from an atom of the first element to the nearest of the second, Å": {"Ag–Ag": [2.78, 3.12], "Ag–Ta": [2.77, 2.83], "Ta–Ta": [2.7, 2.78]}}, "the first cell": {"vectors, Å": [[-3.238, -6.506, -13.155], [3.233, -13.004, 6.575], [-14.65, -1.637, 4.958]], "atoms, Å": [["Ag", -1.59, -14.65, -8.22], ["Ag", -13.03, -12.98, -6.49], ["Ag", -13.01, -19.52, 0.15], ["Ag", -9.73, -16.24, -3.17], ["Ag", -14.62, -14.66, -1.66], ["Ag", -9.75, -9.73, -6.59], ["Ag", -1.65, -8.13, -8.2], ["Ag", -0.02, -13.01, -3.3], ["Ag", -6.54, -16.31, 3.29], ["Ag", 0.0, -13.0, 0.06], ["Ag", -14.65, -8.14, -1.67], ["Ag", -13.05, -9.8, -0.1], ["Ag", -3.25, -6.55, -3.35], ["Ag", -3.25, -13.0, 3.32], ["Ag", -13.05, -9.78, 3.4], ["Ag", -11.37, -11.36, 4.99], ["Ag", -3.23, -6.53, 0.07], ["Ag", -6.54, -13.09, 6.59], ["Ag", -9.88, -6.47, 3.18], ["Ag", -6.47, -6.5, 3.24], ["Ag", -1.6, -1.63, -1.64], ["Ag", -9.75, -13.03, 9.81], ["Ag", -6.53, -9.64, 6.48], ["Ag", -1.67, -8.13, 4.96], ["Ta", -9.81, -19.5, -3.28], ["Ta", -8.15, -17.88, -4.92], ["Ta", -6.57, -16.3, -6.54], ["Ta", -6.55, -19.5, -3.28], ["Ta", -4.96, -17.89, -4.94], ["Ta", -3.22, -16.31, -6.54], ["Ta", -1.61, -17.85, -4.94], ["Ta", -14.63, -14.68, -4.93], ["Ta", -14.61, -17.92, -1.62], ["Ta", -12.96, -16.31, -3.33], ["Ta", -11.37, -14.62, -4.88], ["Ta", -9.77, -13.0, -6.61], ["Ta", -8.1, -11.4, -8.23], ["Ta", -6.5, -9.75, -9.86], ["Ta", -4.84, -8.11, -11.49], ["Ta", -11.44, -17.9, -1.63], ["Ta", -8.14, -14.59, -4.96], ["Ta", -6.53, -12.99, -6.55], ["Ta", -4.87, -11.39, -8.22], ["Ta", -3.25, -9.75, -9.88], ["Ta", -8.15, -17.94, -1.59], ["Ta", -6.52, -16.25, -3.31], ["Ta", -4.88, -14.64, -4.95], ["Ta", -3.23, -12.98, -6.54], ["Ta", -1.64, -11.41, -8.27], ["Ta", -4.91, -17.9, -1.64], ["Ta", -3.26, -16.26, -3.3], ["Ta", -1.64, -14.68, -4.96], ["Ta", -0.05, -16.2, -3.26], ["Ta", -16.26, -9.74, -6.55], ["Ta", -14.62, -8.17, -8.19], ["Ta", -14.65, -11.38, -4.88], ["Ta", -13.02, -9.78, -6.56], ["Ta", -11.46, -8.14, -8.26], ["Ta", -13.0, -13.0, -3.29], ["Ta", -11.34, -11.4, -4.9], ["Ta", -8.12, -8.1, -8.26], ["Ta", -6.48, -6.49, -9.87], ["Ta", -12.99, -16.32, 0.01], ["Ta", -11.45, -14.63, -1.59], ["Ta", -9.76, -13.04, -3.26], ["Ta", -8.14, -11.41, -4.91], ["Ta", -6.49, -9.76, -6.57], ["Ta", -4.89, -8.11, -8.17], ["Ta", -3.3, -6.52, -9.86], ["Ta", -11.39, -17.88, 1.72], ["Ta", -9.81, -16.26, 0.05], ["Ta", -8.1, -14.6, -1.56], ["Ta", -6.51, -13.02, -3.27], ["Ta", -4.86, -11.39, -4.92], ["Ta", -3.24, -9.82, -6.55], ["Ta", -8.18, -17.93, 1.6], ["Ta", -6.54, -16.25, 0.0], ["Ta", -4.88, -14.63, -1.6], ["Ta", -3.23, -13.03, -3.33], ["Ta", -1.63, -11.35, -4.95], ["Ta", -3.29, -16.25, 0.02], ["Ta", -1.67, -14.65, -1.6], ["Ta", -0.01, -16.27, 0.01], ["Ta", -14.55, -8.2, -4.9], ["Ta", -13.04, -6.51, -6.56], ["Ta", -14.67, -11.5, -1.69], ["Ta", -12.99, -9.82, -3.29], ["Ta", -11.43, -8.14, -4.89], ["Ta", -9.75, -6.52, -6.57], ["Ta", -13.0, -12.99, 0.03], ["Ta", -11.38, -11.43, -1.72], ["Ta", -9.75, -9.76, -3.25], ["Ta", -8.1, -8.09, -4.9], ["Ta", -6.5, -6.51, -6.58], ["Ta", -4.84, -4.85, -8.21], ["Ta", -13.03, -16.28, 3.32], ["Ta", -11.44, -14.61, 1.66], ["Ta", -9.82, -13.0, 0.03], ["Ta", -8.15, -11.41, -1.63], ["Ta", -6.5, -9.76, -3.28], ["Ta", -4.88, -8.17, -4.97], ["Ta", -3.26, -6.5, -6.55], ["Ta", -9.83, -16.27, 3.31], ["Ta", -8.15, -14.62, 1.64], ["Ta", -6.52, -13.0, 0.03], ["Ta", -4.83, -11.36, -1.63], ["Ta", -3.22, -9.75, -3.27], ["Ta", -1.57, -8.21, -4.96], ["Ta", -4.88, -14.62, 1.64], ["Ta", -3.23, -13.0, 0.01], ["Ta", -1.62, -11.33, -1.6], ["Ta", -0.02, -9.76, -3.3], ["Ta", -1.63, -14.69, 1.68], ["Ta", 1.61, -14.68, 1.66], ["Ta", -16.3, -6.49, -3.25], ["Ta", -12.99, -6.49, -3.32], ["Ta", -11.36, -8.11, -1.69], ["Ta", -9.77, -6.52, -3.3], ["Ta", -8.1, -4.92, -4.95], ["Ta", -13.02, -13.0, 3.3], ["Ta", -11.42, -11.37, 1.67], ["Ta", -9.79, -9.76, 0.03], ["Ta", -8.1, -8.13, -1.61], ["Ta", -6.5, -6.53, -3.28], ["Ta", -4.93, -4.84, -4.94], ["Ta", -11.43, -14.61, 4.96], ["Ta", -9.8, -13.05, 3.27], ["Ta", -8.17, -11.37, 1.7], ["Ta", -6.5, -9.76, 0.01], ["Ta", -4.9, -8.15, -1.62], ["Ta", -1.64, -4.84, -4.91], ["Ta", -9.83, -16.25, 6.57], ["Ta", -8.19, -14.64, 4.93], ["Ta", -6.54, -13.02, 3.33], ["Ta", -4.92, -11.37, 1.67], ["Ta", -3.23, -9.76, 0.03], ["Ta", -1.6, -8.18, -1.64], ["Ta", -4.89, -14.67, 4.94], ["Ta", -1.64, -11.33, 1.7], ["Ta", -0.01, -9.77, 0.08], ["Ta", -1.63, -14.68, 4.95], ["Ta", -0.02, -12.95, 3.32], ["Ta", 1.62, -11.38, 1.72], ["Ta", -14.66, -4.91, -1.63], ["Ta", -14.65, -8.15, 1.69], ["Ta", -13.02, -6.57, 0.03], ["Ta", -11.44, -4.94, -1.61], ["Ta", -11.44, -8.18, 1.6], ["Ta", -9.8, -6.52, -0.01], ["Ta", -8.09, -4.9, -1.58], ["Ta", -6.49, -3.29, -3.28], ["Ta", -9.78, -9.7, 3.28], ["Ta", -8.16, -8.14, 1.62], ["Ta", -6.5, -6.52, 0.03], ["Ta", -4.88, -4.88, -1.64], ["Ta", -3.26, -3.26, -3.27], ["Ta", -11.4, -14.62, 8.19], ["Ta", -9.72, -13.02, 6.57], ["Ta", -8.14, -11.35, 4.89], ["Ta", -6.53, -9.73, 3.32], ["Ta", -4.88, -8.21, 1.67], ["Ta", -1.59, -4.94, -1.64], ["Ta", -8.16, -14.73, 8.24], ["Ta", -4.92, -11.38, 4.97], ["Ta", -3.31, -9.75, 3.31], ["Ta", -1.58, -8.17, 1.7], ["Ta", 0.0, -6.47, 0.1], ["Ta", -3.28, -13.0, 6.57], ["Ta", -1.63, -11.35, 4.97], ["Ta", 0.03, -9.79, 3.29], ["Ta", 0.0, -12.94, 6.6], ["Ta", 1.66, -11.36, 4.93], ["Ta", -14.63, -4.97, 1.64], ["Ta", -13.04, -6.56, 3.31], ["Ta", -11.47, -4.84, 1.6], ["Ta", -9.78, -3.29, 0.0], ["Ta", -13.05, -9.73, 6.65], ["Ta", -11.37, -8.13, 4.98], ["Ta", -8.14, -4.84, 1.62], ["Ta", -6.5, -3.25, -0.01], ["Ta", -11.29, -11.38, 8.18], ["Ta", -9.7, -9.69, 6.62], ["Ta", -8.25, -8.07, 4.87], ["Ta", -4.89, -4.8, 1.64], ["Ta", -3.25, -3.26, 0.01], ["Ta", -8.11, -11.33, 8.16], ["Ta", -4.86, -8.08, 4.9], ["Ta", -3.27, -6.46, 3.26], ["Ta", -1.65, -4.84, 1.67], ["Ta", 0.05, -3.26, 0.04], ["Ta", -0.01, -6.43, 3.28], ["Ta", -13.05, -3.25, 3.3], ["Ta", -13.0, -6.53, 6.61], ["Ta", -11.45, -4.84, 4.94], ["Ta", -9.78, -3.29, 3.3], ["Ta", -8.14, -1.68, 1.67], ["Ta", -8.19, -4.9, 4.91], ["Ta", -6.54, -3.25, 3.29], ["Ta", -4.89, -1.63, 1.64], ["Ta", -14.63, -21.1, -1.58]]}, "run_times": ["relaxations with the learned potential PET-MAD, and not DFT, 4 runs (200 atoms): 19 to 104 s each on 4 vCPUs (AMD EPYC, Intel Xeon).", "PBEsol relaxation, in VASP, 5 runs (200 atoms): 259 to 4,032 s each on 32 vCPUs (AMD EPYC, Intel Xeon).", "r²SCAN single point with optical matrix elements, in VASP, 6 runs (200 atoms): 2,832 to 11,611 s each on 32 vCPUs (AMD EPYC, Intel Xeon).", "PBEsol single point with optical matrix elements, in VASP, 6 runs (200 atoms): 925 to 3,045 s each on 32 vCPUs (AMD EPYC, Intel Xeon).", "LDA single point with optical matrix elements, in VASP, 6 runs (200 atoms): 1,363 to 4,594 s each on 32 vCPUs (AMD EPYC, Intel Xeon)."]}